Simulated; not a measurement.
{"formula": "LaPdCuSn2", "space_group": "P2_1/m", "property": "orbital make-up of the electronic states", "method": {"name": "r²SCAN, with Löwdin's projections of the states", "program": "our DFT code", "known_error": "In our tests on 61 crystals, our DFT code and VASP agreed within 0.05 eV on a centre and 1 point on a share nine times in ten, but another choice of orbitals often changes a share by 10 to 60% of itself, and typically moves a centre by 0.1 eV, or by 0.3 for an early metal's d and 0.7 for a metal's p."}, "notes": ["Our DFT code projects the states on free atoms' orbitals, made orthogonal by Löwdin's method, and our own script averages over energy, so counts and shares are approximate.", "A shell's centre is the mean energy of the middle 80% of its filled states, over all its element's atoms, and its marks are the means around their 10% and 90% points. Its count includes its share of the bonds, so a formally empty shell has one too.", "Energies are from the Fermi level, and states are counted down to −12 eV, or −17 for La 5d, Sn 5s and Sn 5p. A shell may have gaps between its marks, so its centre is a mean and needn't be a level. Weight in a distant band can pull a mark far out, and the centre too.", "Densities of states are of both spins, and are converged to about 5%, except beside narrow peaks and in dips. Those at the Fermi level are averaged over about 0.1 eV, so beside a steep edge they take in its tail.", "The rest of the states lies in shells that aren't named, such as most elements' outer s, or in no orbital, as between the atoms. Most metals' empty p shells aren't projected on, so their neighbours' counts and shares take in part of that weight.", "The d shell of La is wide enough to take in part of the neighbours' states, so its weight in the filled states and at the Fermi level can be too high.", "The f shell of La is empty in the free atom, so its count is mixed in from other states, and its weight in the filled states and at the Fermi level depends much on the projection.", "These states are calculated without spin–orbit coupling, which would split Sn 5p."], "values": {"filled_shells": {"La 5d": {"electrons_per_atom": 2.1, "centre_eV": -2.2, "lower_mark_eV": -6.7, "upper_mark_eV": -0.3}, "La 4f": {"electrons_per_atom": 0.2, "centre_eV": -1.58, "lower_mark_eV": -4.5, "upper_mark_eV": -0.2}, "Pd 4d": {"electrons_per_atom": 9.3, "centre_eV": -3.53, "lower_mark_eV": -4.8, "upper_mark_eV": -2.1}, "Cu 3d": {"electrons_per_atom": 9.7, "centre_eV": -3.17, "lower_mark_eV": -3.9, "upper_mark_eV": -2.4}, "Sn 5s": {"electrons_per_atom": 1.4, "centre_eV": -7.64, "lower_mark_eV": -9.5, "upper_mark_eV": -2.5}, "Sn 5p": {"electrons_per_atom": 2.9, "centre_eV": -2.84, "lower_mark_eV": -5.7, "upper_mark_eV": -0.6}}, "states_at_the_fermi_level_per_eV_per_atom": 0.43, "mean_states_per_eV_per_atom_in_ranges_from_the_fermi_level": {"−1.5 to 0 eV": 0.56, "−0.3 to 0 eV": 0.44, "0 to 0.3 eV": 0.4, "0 to 1.5 eV": 0.35}, "shares_at_the_fermi_level_percent": {"Sn 5p": 36, "La 5d": 31, "Pd 4d": 10, "La 4f": 5, "Cu 3d": 5, "Sn 5s": 5, "the rest": 8}, "states_at_the_fermi_level_per_eV_per_atom_of_its_element": {"La 5d": 0.66, "La 4f": 0.11, "Pd 4d": 0.22, "Cu 3d": 0.11, "Sn 5s": 0.052, "Sn 5p": 0.39}}, "structure": {"cell": {"a": 4.536, "b": 4.499, "c": 10.845, "beta": 91.06}, "sites": [["La", "2e", 0.2379, 0.25, 0.2375], ["Pd", "2e", 0.2529, 0.25, 0.6347], ["Cu", "2e", 0.7957, 0.25, 0.9999], ["Sn", "2e", 0.2842, 0.25, 0.8785], ["Sn", "2e", 0.7485, 0.25, 0.5006]], "relaxed_in": "r²SCAN", "starting_structure": "a calculated one from the Open Quantum Materials Database"}, "ground_state": {"method": "r²SCAN", "program": "our DFT code", "energy_above_hull_meV_per_atom": 0, "magnetic_order": "none"}, "notes_on_the_results": {"notes": ["Within 1.5 eV of the Fermi level the density of states, per eV and atom and averaged over about 0.1 eV, is highest (0.71) at −0.85 eV. Within 1.5 eV of the Fermi level it is lowest (0.26) at +1.05 eV."]}, "run_times": {"this_property": ["Our DFT code, r²SCAN single point with density of states (10 atoms, 256 k-points, 1,350-point k-mesh for the density of states): 52 s on 16 vCPUs (AMD EPYC)."]}}